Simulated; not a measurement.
{"series": "Capture at the levels of F_i–F_i in bixbyite In₂O₃", "what_changes": "the charge", "about": "These values are gathered from the members' own records, and the series may have further members that aren't given here. A pair of members is compared in the methods that have both. The methods disagree on it if two put it in opposite orders, each by more than any stated margin, and it's otherwise too close to tell if one is within that margin. Signs are counted likewise. A percentage is null where the mean size is within the margin. Agreement between methods doesn't show that they're right.", "quantities": [{"quantity": "the level above the valence band, in eV", "methods_and_checks": ["DFT, in supercells of 120 to 224 sites, with the screened hybrid HSE06, r²SCAN with 1/ε∞ of exact exchange (DD-r²SCAN), the middle-range hybrid HISS and plain r²SCAN. Each has its own band edges and its own curves, along the line between the two charges' minima. A small v is a vacancy. HSE06's levels passed their lab check, missing 55 measured ones, mostly in Si, Ge and GaN, by 0.13 eV on average (10% of the gap), while HISS's and r²SCAN's failed it. HSE06's differences within a host missed by 0.14 eV, nearly their own mean size, its only three in oxides were about 0.4 eV too shallow, and no gate oxide or silicon nitride was checked."], "members": [{"member": "(+1/0)", "note": "Its own record has further notes. The search for starts, in HSE06 or r²SCAN, met a state well under its own lowest F_i–F_i(+1), at this charge or another, in which the host had rearranged further or another defect had formed. That state wasn't taken as a start. The search for starts, in HSE06 or r²SCAN, met a state well under its own lowest F_i–F_i(0), at this charge or another, in which the host had rearranged further or another defect had formed. That state wasn't taken as a start.", "HSE06": 0.2}, {"member": "(0/-1)", "note": "Its own record has further notes. The search for starts, in HSE06 or r²SCAN, met a state well under its own lowest F_i–F_i(0), at this charge or another, in which the host had rearranged further or another defect had formed. That state wasn't taken as a start.", "HSE06": 0.92, "DD-r²SCAN": 1.48, "HISS": 1.46, "r²SCAN": 0.23}, {"member": "(-1/-2)", "note": "Its own record has further notes.", "HSE06": 1.39, "DD-r²SCAN": 1.96, "HISS": 1.95, "r²SCAN": 0.69}], "agreement": {"margin": 0.03, "all methods": {"on_each_member's_sign": {"disagree": 0}, "on_each_pair's_order": {"disagree": 0}}, "DD-r²SCAN against HSE06": {"on_each_member's_sign": {"disagree": 0}, "on_each_pair's_order": {"disagree": 0}, "mean_difference": 0.565, "mean_absolute_difference_as_percent_of_the_mean_size": 48.9, "mean_absolute_difference_in_changes_between_members_as_percent_of_their_mean_size": 2.1}, "HISS against HSE06": {"on_each_member's_sign": {"disagree": 0}, "on_each_pair's_order": {"disagree": 0}, "mean_difference": 0.55, "mean_absolute_difference_as_percent_of_the_mean_size": 47.6, "mean_absolute_difference_in_changes_between_members_as_percent_of_their_mean_size": 4.3}, "r²SCAN against HSE06": {"on_each_member's_sign": {"disagree": 0}, "on_each_pair's_order": {"disagree": 0}, "mean_difference": -0.695, "mean_absolute_difference_as_percent_of_the_mean_size": 60.2, "mean_absolute_difference_in_changes_between_members_as_percent_of_their_mean_size": 2.1}}}, {"quantity": "the mean of the two charges' relaxation energies, in eV", "methods_and_checks": ["DFT, in supercells of 120 to 224 sites, with the screened hybrid HSE06, r²SCAN with 1/ε∞ of exact exchange (DD-r²SCAN), the middle-range hybrid HISS and plain r²SCAN. Each has its own band edges and its own curves, along the line between the two charges' minima. A small v is a vacancy. These missed their lab check: 20 in HSE06, mostly in GaN, were too large by 0.17 eV on average (53% of their mean), as an offset and not a factor, though changes within a host were good to 28%."], "members": [{"member": "(+1/0)", "note": "Its own record has further notes. HSE06's rests on an extended curve. In HSE06 F_i–F_i(0) changes its electronic state on the way to the conduction band, probably as its remaining hole hops to the carrier's atom.", "HSE06": 0.84}, {"member": "(0/-1)", "note": "Its own record has further notes. HSE06's, DD-r²SCAN's, HISS's and r²SCAN's rest on an extended curve.", "HSE06": 1.47, "DD-r²SCAN": 1.57, "HISS": 1.67}, {"member": "(-1/-2)", "note": "Its own record has further notes. r²SCAN's rests on an extended curve.", "HSE06": 1.31, "DD-r²SCAN": 1.46, "HISS": 1.57}]}, {"quantity": "the classical barrier to capturing an electron, in eV, where the level is in the gap and the curves give one under 2.5", "methods_and_checks": ["DFT, in supercells of 120 to 224 sites, with the screened hybrid HSE06, r²SCAN with 1/ε∞ of exact exchange (DD-r²SCAN), the middle-range hybrid HISS and plain r²SCAN. Each has its own band edges and its own curves, along the line between the two charges' minima. A small v is a vacancy. These missed their lab check: half of 16 in HSE06 were 0.12 to 2.3 eV where the measured activation energy is under 0.09, so a high one doesn't show that the real capture is slow."], "members": [{"member": "(+1/0)", "note": "Its own record has further notes. HSE06's rests on an extended curve. In HSE06 F_i–F_i(0) changes its electronic state on the way to the conduction band, probably as its remaining hole hops to the carrier's atom."}, {"member": "(0/-1)", "note": "Its own record has further notes. HSE06's, DD-r²SCAN's and r²SCAN's rest on an extended curve.", "HSE06": 0.0, "DD-r²SCAN": 0.04, "HISS": 0.03, "r²SCAN": 0.02}, {"member": "(-1/-2)", "note": "Its own record has further notes.", "HSE06": 0.03, "DD-r²SCAN": 0.0, "HISS": 0.0, "r²SCAN": 0.04}]}, {"quantity": "the classical barrier to capturing a hole, in eV, where the level is in the gap and the curves give one under 2.5", "methods_and_checks": ["DFT, in supercells of 120 to 224 sites, with the screened hybrid HSE06, r²SCAN with 1/ε∞ of exact exchange (DD-r²SCAN), the middle-range hybrid HISS and plain r²SCAN. Each has its own band edges and its own curves, along the line between the two charges' minima. A small v is a vacancy. These missed their lab check: half of 16 in HSE06 were 0.12 to 2.3 eV where the measured activation energy is under 0.09, so a high one doesn't show that the real capture is slow."], "members": [{"member": "(+1/0)", "note": "Its own record has further notes. HSE06's rests on an extended curve."}, {"member": "(0/-1)", "note": "Its own record has further notes. HSE06's, DD-r²SCAN's, HISS's and r²SCAN's rest on an extended curve.", "HSE06": 0.06, "DD-r²SCAN": 0.0, "HISS": 0.01}, {"member": "(-1/-2)", "note": "Its own record has further notes. HSE06's, DD-r²SCAN's, HISS's and r²SCAN's rest on an extended curve.", "HSE06": 0.0, "DD-r²SCAN": 0.03, "HISS": 0.02, "r²SCAN": 0.02}]}]}